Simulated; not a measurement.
{"formula": "La2TiPt3Ge4", "space_group": "P-4m2", "property": "electric field gradients and quadrupole couplings", "method": {"name": "r²SCAN", "program": "dft", "known_error": "These runs use's own PAW data, which differ from the ground state's."}, "notes": ["The gradients are for atoms at rest. Vzz is the tensor's principal value of largest size. A coupling is the size of eQVzz/h, for the isotope's tabulated quadrupole moment Q (Stone, IAEA, INDC(NDS)-0833, 2021). A site's number counts its element's sites in the structure's order.", "Spin–orbit coupling is left out, which can move the gradients at and beside Pt. In our tests it moved some heavy elements' by next to nothing, and Bi's in Bi₂Se₃ by over half."], "caution": "Some of these results are doubtful; see the notes after them.", "values": {"sites": {"La": {"Vzz_1e21_V_per_m2": 4.24, "asymmetry": 0.46, "isotope": "139La", "quadrupole_coupling_size_MHz": 21.1, "highest_NQR_line_MHz": 4.43}, "Ti": {"Vzz_1e21_V_per_m2": -0.16, "asymmetry": 0.0, "isotope": "49Ti", "quadrupole_coupling_size_MHz": 0.98, "highest_NQR_line_MHz": 0.21}, "Pt1": {"Vzz_1e21_V_per_m2": 8.94, "asymmetry": 0.0, "Vzz_axis": "along c"}, "Pt2": {"Vzz_1e21_V_per_m2": -5.98, "asymmetry": 0.99}, "Ge1": {"Vzz_1e21_V_per_m2": -8.07, "asymmetry": 0.0, "isotope": "73Ge", "quadrupole_coupling_size_MHz": 38.3, "highest_NQR_line_MHz": 6.38}, "Ge2": {"Vzz_1e21_V_per_m2": -7.94, "asymmetry": 0.0, "isotope": "73Ge", "quadrupole_coupling_size_MHz": 37.6, "highest_NQR_line_MHz": 6.27}, "Ge3": {"Vzz_1e21_V_per_m2": -8.69, "asymmetry": 0.5, "isotope": "73Ge", "quadrupole_coupling_size_MHz": 41.2, "highest_NQR_line_MHz": 6.72}}}, "structure": {"cell": {"a": 4.301, "c": 10.653}, "sites": [["La", "2g", 0, 0.5, 0.2596], ["Ti", "1a", 0, 0, 0], ["Pt", "1b", 0.5, 0.5, 0], ["Pt", "2g", 0, 0.5, 0.622], ["Ge", "1c", 0.5, 0.5, 0.5], ["Ge", "1d", 0, 0, 0.5], ["Ge", "2g", 0, 0.5, 0.8615]], "relaxed_in": "r²SCAN", "starting_structure": "a calculated one from the Alexandria database"}, "ground_state": {"method": "r²SCAN", "program": "dft", "energy_above_hull_meV_per_atom": 46, "magnetic_order": "none"}, "notes_on_the_results": {"notes": ["By Löwdin's projections in the DFT code, Pt1's d orbitals hold 8.96 electrons, and dxy + dx²−y² − (dxz + dyz)/2 − dz² is −0.03, with z along the axis of Vzz; Pt2's d orbitals hold 8.94 electrons, and dxy + dx²−y² − (dxz + dyz)/2 − dz² is −0.08, with z along the axis of Vzz. These counts move charge from anions to cations, so they compare only between sites with like neighbours, and to about 0.03 electron. A positive imbalance makes Vzz more positive, but uneven p orbitals, which aren't counted, often outweigh it.", "The gradient at Pt1 and Pt2 is what is left of large parts that cancel.", "At La, Ti, Ge1, Ge2 and Ge3, a coarser mesh of k-points may change the gradient by up to a quarter, or by 0.04 × 10²¹ V/m² where it is small.", "We haven't compared a gradient at Pt1 and Pt2 with measurement, so the known error doesn't cover it.", "Where the asymmetry is near 1, Vzz's sign and axis say little."]}, "run_times": {"this_property": ["r²SCAN single point with electric field gradients (10 atoms, 1,960 k-points): 11 min on 4 vCPUs (Intel Xeon).", "r²SCAN single point with electric field gradients on a coarser k-mesh as a check (10 atoms, 968 k-points): 52 s on 4 vCPUs (Intel Xeon).", "r²SCAN single point (10 atoms, 432 k-points): 42 s on 4 vCPUs (AMD EPYC).", "Together these used 51 vCPU-minutes."]}}